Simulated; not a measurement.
{"film": "amorphous SrTiO₃", "guest": "Pt", "charge": "+2", "method": "Plane-wave PAW DFT in our DFT code, at Γ, in fixed periodic cells with one added atom of the guest. Many starts were proposed by a learned potential, and r²SCAN found every structure here, with a cutoff of 330 eV, coarse grids and a held total spin. Energies are single points at those structures, with a free spin and the program's search for lower electronic states, in r²SCAN, r²SCAN+rVV10 and PBEsol at 570 eV, and in HSE06 and DD-PBE0 at 510 eV. (The cutoffs are smooth, and the program's warnings quote their upper ends, 10% higher.) Another method may prefer another site, spin or path than r²SCAN's. DD-PBE0 is PBE0 with 1/ε∞ of exact exchange, here 0.26. A full shell with a wide gap was tested for a magnetic state only in r²SCAN. There is no spin–orbit coupling, and no thermal or zero-point term. A cell's highest filled and lowest empty Kohn–Sham levels are given where they lie at the guest, shifted for its images, which can put them outside the gap.", "cells": "The film is modelled by 6 periodic cells, with no surface, which were chosen from 8 for a low energy and a wide gap. First the learned potential PET-MAD-S 1.6 quenched them from the melt at a median rate of about 60 K/ps, with springs to keep hot anions from pairing. r²SCAN, in an earlier build of our DFT code, then aged each by keeping whichever of over 100 local disturbances lowered it, and r²SCAN+rVV10 relaxed it to zero stress. This record uses 2 of them.", "check_against_measurements": "This film and charge haven't been checked. In the method's main check, which it missed, singly charged ions' barriers in SiO₂ and As₂Se₃ were about a quarter too low. Six looser comparisons were from 56% too low to 31% too high, and four disputed or doubtful measurements were missed by factors of 2 to 9.", "known_errors": "Cells' barriers scatter by a median 21% of their mean. A missed chain leaves a barrier too high, and a missed site too low. Searched twice as hard from another seed, 11 barriers under 2.8 eV moved by a mean of 7% (37% at worst). Higher ones are usually too high: 11 moved by a mean of 12% (39% at worst), mostly downwards. The RPA, at r²SCAN's structures, differed from 113 full shells' barriers by a mean of 4%, and VASP's r²SCAN from 14 barriers by 1%. In cells four times as large, 9 barriers at charge +1 moved by a mean of 1.4%, and 3 other saddles weren't found again. Real films have rarer and deeper traps, and other defects, than a few small cells do.", "film_alone": {"atoms_in_a_cell": {"O": 63, "Sr": 21, "Ti": 21}, "density_g_per_cm3": 4.22, "r²SCAN_permittivity_at_Γ_as_a_median_of_three_cells": {"static": 15.32, "optical": 3.8}, "gap_at_Γ_eV": {"r²SCAN": 3.57, "r²SCAN+rVV10": 3.56, "PBEsol": 3.17, "HSE06": 4.8, "DD-PBE0": 5.67}}, "definitions": "A cell's barrier is the highest top on the lowest chain of hops found that takes the guest from its lowest site to a site at least 10 Å away, and counts from the lowest site. The search, in r²SCAN, pulled the guest from the low sites in many directions, ran elastic bands between some of them, converged the saddles that mattered, and relaxed to both sides of each. The other methods were run only at the first site and r²SCAN's one or two highest tops, so they can miss their own highest. It's that atom's own barrier, with no field and no other defect. The charge is the whole cell's, and the barrier has no correction for its images. The film's strain energy is that of its atoms as they stand, with the guest taken away, over the untouched film. Its lasting change compares the last site with the first, each emptied and relaxed. Two of the film's atoms count as bonded up to 0.33 Å over their covalent radii's sum, unless both are Si, Ge, B or P and they share two or more N, O or C neighbours. A bond is listed as broken or made only if their distance also changes by over 0.5 Å, and a metal's contacts with metals, Si or Ge aren't listed.", "this_charge's_mean_energy_over_the_stablest_at_mid-gap_eV": {"r²SCAN": 0.0, "HSE06": 0.0}, "mean_barrier_eV": {"r²SCAN": 3.62, "r²SCAN+rVV10": 3.63, "PBEsol": 3.28, "HSE06": 3.71, "DD-PBE0": 3.73}, "methods_spread_percent_of_r²SCAN's": 12, "methods_agree_on_the_cells'_order": true, "rates": {"about": "log₁₀ of the rate a second of such a move, from each method's mean barrier, with an assumed prefactor of 10¹³ a second, no field, and the film and the charge unchanged. An error of 0.2 eV is 1.5 powers of ten at 400 °C.", "100 °C": {"r²SCAN": -35.9, "r²SCAN+rVV10": -36.0, "PBEsol": -31.3, "HSE06": -37.1, "DD-PBE0": -37.4, "r²SCAN's_slowest_and_fastest_cells": [-41.9, -29.9]}, "400 °C": {"r²SCAN": -14.1, "r²SCAN+rVV10": -14.2, "PBEsol": -11.6, "HSE06": -14.8, "DD-PBE0": -14.9, "r²SCAN's_slowest_and_fastest_cells": [-17.4, -10.8]}}, "by_cell": {"cell 1": {"search": "6 paths that a learned potential proposed, 277 pulls and 7 bands met 216 sites and 39 converged saddles, in 13,582 force calls, of which the last 5,385 gained little or nothing.", "barrier_eV": {"r²SCAN": 4.07, "r²SCAN+rVV10": 4.09, "PBEsol": 3.53, "HSE06": 4.11, "DD-PBE0": 4.14}, "r²SCAN": {"lowest_site": {"film's_bonds_changed": {"broken": {"Sr–O": 9}, "made": {"Sr–O": 6}}, "neighbours_Å": "O 2.01, O 2.03, O 2.06, O 2.09", "guest's_Bader_charge_e": 0.79, "cell's_moment_μB": 0, "highest_filled_level": {"over_the_film's_valence_edge_eV": 0.77, "share_on_the_guest": 0.58}, "film's_strain_energy_eV": 3.96, "atoms_within_3.6_Å_of_the_guest_xyz": "O 0.05 -0.92 -1.79; O 1.83 -0.74 0.49; O -1.85 0.43 -0.81; O -0.12 0.80 1.92; Ti -1.45 0.19 -2.69; Ti 1.96 -2.49 -0.22; Sr -1.64 -2.62 -0.91; O 0.42 -3.23 0.33; Ti -0.77 -0.43 3.16; O -1.71 -1.72 2.38; Ti 1.59 -0.35 -3.01"}, "highest_top": {"distance_from_the_lowest_site_Å": 5.0, "film's_bonds_changed_since_then": {"broken": {"Sr–O": 13}, "made": {"Sr–O": 11}}, "neighbours_Å": "O 1.95, O 2.01, O 2.04, O 2.56", "guest's_Bader_charge_e": 0.65, "cell's_moment_μB": 0, "highest_filled_level": {"over_the_film's_valence_edge_eV": -0.05, "share_on_the_guest": 0.48}, "lowest_empty_level": {"over_the_film's_valence_edge_eV": 1.9, "share_on_the_guest": 0.4}, "film's_strain_energy_eV": 4.99, "atoms_within_3.6_Å_of_the_guest_xyz": "O -1.34 -1.35 0.45; O -1.69 1.09 0.00; O 1.61 1.25 -0.12; O 1.68 -1.28 -1.46; Ti 2.59 -0.38 -0.11; Ti -0.38 -1.33 2.31; O 1.99 -1.05 1.48; Ti -2.59 -0.48 -0.72; Sr -0.10 2.90 -0.94; O -0.08 0.40 3.18; O 1.16 1.04 -2.90; O -2.35 0.00 -2.55; Sr 1.54 2.29 2.26"}, "hops": [{"top_eV": 2.47, "neighbours_at_the_top_Å": "O 2.04, O 2.04, O 2.13, O 2.29", "next_site_eV": 1.03, "neighbours_there_Å": "O 2.01, O 2.05, O 2.06, O 2.10, Sr 3.00", "guest_moves_Å": 1.6, "film's_largest_move_Å": 1.0, "lesser_sites_passed": 1}, {"top_eV": 2.64, "top_is": "the highest point of a pull or a band, as no saddle converged", "neighbours_at_the_top_Å": "O 1.98, O 2.03, O 2.28, O 2.48, Sr 3.00", "next_site_eV": 0.17, "neighbours_there_Å": "O 2.01, O 2.04, O 2.05, O 2.06, Sr 3.00", "guest_moves_Å": 1.7, "film's_largest_move_Å": 0.8}, {"top_eV": 4.07, "neighbours_at_the_top_Å": "O 1.95, O 2.01, O 2.04, O 2.56", "next_site_eV": 2.28, "neighbours_there_Å": "O 2.00, O 2.02, O 2.05, O 2.07, Sr 3.27", "guest_moves_Å": 5.2, "film's_largest_move_Å": 2.1, "lesser_sites_passed": 11}, {"top_eV": 3.55, "neighbours_at_the_top_Å": "O 1.96, O 1.98, O 1.99, Sr 3.26", "next_site_eV": 2.0, "neighbours_there_Å": "O 2.01, O 2.02, O 2.03, O 2.10", "guest_moves_Å": 1.3, "film's_largest_move_Å": 1.1}, {"top_eV": 3.71, "neighbours_at_the_top_Å": "O 1.95, O 2.03, O 2.05, Sr 2.75, Sr 2.93", "next_site_eV": 1.35, "neighbours_there_Å": "O 2.00, O 2.02, O 2.04, O 2.12, Sr 2.86", "guest_moves_Å": 4.2, "film's_largest_move_Å": 1.1, "lesser_sites_passed": 5}, {"top_eV": 4.06, "neighbours_at_the_top_Å": "O 1.93, O 1.98, O 2.04", "next_site_eV": 2.02, "neighbours_there_Å": "O 1.97, O 2.03, O 2.04, O 2.07", "guest_moves_Å": 3.5, "film's_largest_move_Å": 1.9, "lesser_sites_passed": 3}], "film's_bonds_changed_at_the_end": {"broken": {"Sr–O": 14, "Ti–O": 2}, "made": {"Sr–O": 14}}, "lasting_change_in_the_film_eV": 0.39}}, "cell 2": {"search": "4 paths that a learned potential proposed, 218 pulls and 11 bands met 170 sites and 19 converged saddles, in 8,767 force calls, of which the last 4,696 gained little or nothing.", "barrier_eV": {"r²SCAN": 3.18, "r²SCAN+rVV10": 3.16, "PBEsol": 3.04, "HSE06": 3.32, "DD-PBE0": 3.31}, "r²SCAN": {"lowest_site": {"film's_bonds_changed": {"broken": {"Sr–O": 4}, "made": {"Sr–O": 2}}, "neighbours_Å": "O 2.02, O 2.02, O 2.03, O 2.05", "guest's_Bader_charge_e": 0.7, "cell's_moment_μB": 0, "highest_filled_level": {"over_the_film's_valence_edge_eV": 0.01, "share_on_the_guest": 0.47}, "film's_strain_energy_eV": 3.6, "atoms_within_3.6_Å_of_the_guest_xyz": "O 1.80 0.91 -0.04; O -0.05 -1.25 1.59; O -0.17 1.29 -1.55; O -1.90 -0.76 0.06; Ti -1.97 -0.65 1.94; Sr -1.75 2.35 0.07; Sr -0.41 -0.74 -2.95; Ti 1.70 2.02 -1.59; Ti 1.56 -1.13 2.57; O -2.06 1.08 2.26; Sr 0.13 -3.24 -0.28; Sr 3.26 -0.93 -0.83; O 2.63 -1.93 1.36; O 2.00 0.61 -2.92"}, "highest_top": {"distance_from_the_lowest_site_Å": 3.6, "film's_bonds_changed_since_then": {"broken": {"Sr–O": 5, "Ti–O": 2}, "made": {"Sr–O": 6}}, "neighbours_Å": "O 1.96, O 2.05, O 2.18, O 2.23", "guest's_Bader_charge_e": 0.74, "cell's_moment_μB": 0, "highest_filled_level": {"over_the_film's_valence_edge_eV": 0.51, "share_on_the_guest": 0.5}, "lowest_empty_level": {"over_the_film's_valence_edge_eV": 2.09, "share_on_the_guest": 0.48}, "film's_strain_energy_eV": 4.2, "atoms_within_3.6_Å_of_the_guest_xyz": "O 0.60 1.42 -1.21; O -0.37 1.78 0.96; O -1.41 -1.59 0.48; O 1.35 -1.76 -0.24; Ti -1.04 2.56 -0.66; Ti -0.03 -2.82 0.44; Sr -1.84 0.30 2.23; O 0.22 -1.28 2.64; O -0.71 -0.58 -2.82; Sr 2.85 0.14 -1.20; O -2.75 1.52 -0.03; Ti -0.10 1.03 -3.00"}, "hops": [{"top_eV": 2.95, "neighbours_at_the_top_Å": "O 1.99, O 2.03, O 2.23, O 2.35, Sr 2.81, Sr 2.93", "next_site_eV": 1.14, "neighbours_there_Å": "O 2.00, O 2.02, O 2.04, O 2.08, Sr 2.90, Sr 2.96", "guest_moves_Å": 2.7, "film's_largest_move_Å": 1.4, "lesser_sites_passed": 2}, {"top_eV": 3.18, "neighbours_at_the_top_Å": "O 1.96, O 2.05, O 2.18, O 2.23", "next_site_eV": 0.44, "neighbours_there_Å": "O 2.01, O 2.01, O 2.06, O 2.24, Sr 2.97", "guest_moves_Å": 3.8, "film's_largest_move_Å": 1.4, "lesser_sites_passed": 4}, {"top_eV": 3.09, "neighbours_at_the_top_Å": "O 2.03, O 2.07, O 2.15, O 2.50, O 2.50, Sr 2.98", "next_site_eV": 1.32, "neighbours_there_Å": "O 2.00, O 2.03, O 2.04, O 2.09, O 2.61, Sr 2.86", "guest_moves_Å": 3.7, "film's_largest_move_Å": 0.6, "lesser_sites_passed": 4}, {"top_eV": 2.92, "neighbours_at_the_top_Å": "O 2.02, O 2.04, O 2.11, O 2.37, Sr 2.93, Ti 3.04", "next_site_eV": 1.84, "neighbours_there_Å": "O 2.04, O 2.05, O 2.06, O 2.08", "guest_moves_Å": 0.3, "film's_largest_move_Å": 1.8}, {"top_eV": 2.61, "neighbours_at_the_top_Å": "O 1.95, O 2.04, O 2.06, Ti 2.69, Sr 2.97", "next_site_eV": 1.43, "neighbours_there_Å": "O 1.98, O 2.02, O 2.05, O 2.12, Ti 2.43, Sr 2.99", "guest_moves_Å": 1.3, "film's_largest_move_Å": 1.2, "lesser_sites_passed": 1}, {"top_eV": 3.17, "neighbours_at_the_top_Å": "O 1.93, O 1.96, O 2.11, O 2.16, Ti 2.43, Sr 3.03", "next_site_eV": 1.56, "neighbours_there_Å": "O 1.96, O 1.99, O 2.02, O 2.04, Ti 2.45, Sr 2.83", "guest_moves_Å": 1.4, "film's_largest_move_Å": 1.0, "lesser_sites_passed": 2}], "film's_bonds_changed_at_the_end": {"broken": {"Sr–O": 5, "Ti–O": 1}, "made": {"Sr–O": 5}}, "lasting_change_in_the_film_eV": -0.4}}}, "run_times": ["further relaxations at one charge, in r²SCAN at the searches' cutoff, in our DFT code, 2 runs (106 atoms): 103 to 107 s each on one H100.", "a stretch of the search for hops, in r²SCAN at the searches' cutoff, in our DFT code, 4 runs (106 atoms): 344 to 1,020 s each on one H100.", "searches for saddles and their ends with a learned potential, and not DFT, 4 runs (106 atoms): 443 to 727 s each on one shared H100.", "saddles from proposed paths, in r²SCAN at the searches' cutoff, in our DFT code, 2 runs (106 atoms): 100 to 195 s each on one H100.", "single points in r²SCAN, with the search for lower states, in our DFT code, 8 runs (105 to 106 atoms): 88 to 1,131 s each on 8 vCPUs (AMD EPYC 9755).", "single points in r²SCAN, then r²SCAN+rVV10, then PBEsol, with the search for lower states, in our DFT code, 6 runs (106 atoms): 259 to 559 s each on 8 vCPUs (AMD EPYC 9755).", "single points in HSE06, then DD-PBE0, with the search for lower states, in our DFT code, 6 runs (106 atoms): 34 to 51 s each on one H100.", "relaxations of the film with the guest taken out, in r²SCAN at the searches' cutoff, in our DFT code, 2 runs (105 atoms): 338 to 650 s each on 4 vCPUs (AMD EPYC 9755)."]}